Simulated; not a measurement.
{"material": "VZn₃ on AlGaN₂(10-10)", "family": "contacts to nitride semiconductors", "design": {"semiconductor": "AlGaN2", "face": "(10-10)", "contact": "VZn3"}, "name": "VZn₃ on AlGaN₂(10-10)", "semiconductor": "AlGaN2", "semiconductor_face": "(10-10)", "contact": "VZn3", "contact_structure": "relaxed from COD 1527225", "contact_space_group": "Pm-3m", "spin": "none, so any magnetic order is left out", "terminating_element": null, "segregated_element": null, "method": "Periodic cells of alternating semiconductor and contact, each with two interfaces and its own orientation of the contact, which takes the strain. The learned potential PET-MAD chose each cell's endings and arrangement. Our DFT code then relaxed all but the semiconductor's middle in r²SCAN (PAW, 480 eV). A barrier joins r²SCAN's Fermi level to the bulk's HSE06 band edges through the electrostatic potential in that middle, with spin–orbit coupling in the valence edge. It is the named face's, and the interface energy is the mean of that face's and the opposite one's. The interface energy is against the bulk semiconductor and the strained contact, whose strain energy is the learned potential's, at the chemical potentials given, which are in the middle of any range that is left free, and against the pure element for any added atoms. That with no reservoir has each cell at the potentials that favour it least, of those that the two crystals allow with the difference between the two mixed elements held as given. A relaxation has settled once its forces are under 0.12 eV/Å and the next step promises under 0.03 eV, or once they are under 0.35 eV/Å and two steps have gained under 0.03 eV.", "check_against_measurements": {"summary": "This method failed its comparison with measurements on such contacts. Against published electron barriers of 13 contacts on GaN and AlN, it was 1.16 eV off (root mean square), though studies of n-type and p-type layers differ by more than that among themselves. Within one study, the difference between two contacts was 1.00 eV off, which is worse than the 0.42 eV of predicting none. AlGaN₂, BN, most compounds and interface energies are unchecked. That comparison came before the search was made to favour stoichiometric faces, and a rerun of most of its cases was still worse than predicting none. The calculated gaps of GaN and AlN are 3.15 and 5.61 eV, against a measured 3.43 (Liu et al., MRS Proceedings) and 6.02 (Physical Review B 82, 075208, 2010). So these values are this method's, and aren't known to be a real contact's.", "properties": {}}, "notes": ["with one cell, the barrier is that of the arrangement found, and another search could give a different one", "this face is nonpolar, but the ordered crystal's two sides differ, so the barrier is one side's, and is rough, as the potential's slope in the semiconductor's middle is followed in a straight line to the face", "every interface is clean and at 0 K; the search lets the outer 3 to 4 Å of each crystal mix, which for a reactive metal can take up most or all of the contact, as that may be only 11 Å thick", "the search is short and can miss the lowest arrangement, and the barriers have no image lowering or band bending", "the k-mesh is shifted to leave out the zone's centre, so states at a band's very edge aren't sampled; a negative barrier means that the Fermi level lies in the band, and its size is rough", "VASP supplied the band edges' small steps from the k-mesh to the true extrema, and the spin–orbit shift", "the two mixed elements' chemical potentials differ as the energies of formation of AlN and GaN do, or as nearly as the contact allows", "in choosing the cells, any more or less N than a stoichiometric face has was priced at whichever end of the semiconductor's range of chemical potentials favours it least", "AlGaN₂ is an ordered crystal, which stands for the alloy with equal parts"], "electron_barrier_eV": 1.55, "hole_barrier_eV": 2.63, "hse06_band_gap_eV": 4.18, "interface_energy_J_per_m2": 1.57, "interface_energy_with_no_reservoir_J_per_m2": 1.8, "values_are": "means over the cells", "cells_without_a_result": 0, "barrier_standard_error_eV": 0.27, "barrier_standard_error_is": "from the 0.27 eV by which such a contact's cells usually scatter", "chemical_potentials_against_the_elements_eV": {"Al": -2.6, "Ga": -0.65, "N": -0.65, "V": -0.17, "Zn": -0.06}, "cells": [{"contact_face": "(111)", "contact_strains_percent": [1.9, -4.7], "area_angstrom2": 48.1, "formula": "Al27Ga28N57V11Zn35", "electron_barrier_eV": 1.55, "hole_barrier_eV": 2.63, "interface_energy_J_per_m2": 1.57, "rough_electron_barrier_at_the_opposite_face_eV": 1.53, "k_mesh": [6, 4, 1], "largest_force_eV_per_angstrom": 0.08, "relaxation_settled": true, "thickest_mixed_layer_angstrom": 0.3, "contact_atoms": 46, "contact_atoms_over_3.6_angstrom_from_the_semiconductors": 31, "structure_from_the_learned_potential": {"lattice_angstrom": [[0.0, 5.098, 0.0], [-9.436, 0.0, 0.0], [-0.946, -1.028, 39.194]], "species": ["V", "V", "Zn", "Zn", "Zn", "Zn", "Zn", "Zn", "Zn", "Zn", "Zn", "Zn", "V", "V", "Ga", "N", "N", "Ga", "N", "Zn", "N", "Al", "N", "Al", "Al", "N", "N", "Ga", "N", "Ga", "N", "Ga", "N", "Al", "N", "Al", "Al", "N", "N", "N", "N", "Ga", "Ga", "Ga", "Al", "N", "Al", "N", "Al", "N", "Ga", "N", "Ga", "N", "Ga", "N", "Al", "N", "Al", "N", "Al", "N", "Ga", "N", "Ga", "N", "Ga", "N", "Al", "N", "Al", "N", "Al", "N", "Ga", "N", "Ga", "N", "Ga", "N", "Al", "N", "Al", "N", "Al", "N", "Ga", "N", "Ga", "N", "Ga", "N", "Al", "N", "Al", "N", "Al", "N", "Ga", "N", "Ga", "N", "Ga", "N", "Al", "Al", "Al", "N", "N", "N", "Ga", "N", "Ga", "N", "N", "Ga", "Al", "Al", "Al", "N", "N", "N", "N", "V", "N", "N", "Ga", "Ga", "Zn", "Zn", "Zn", "Zn", "Zn", "Zn", "Zn", "Zn", "V", "Zn", "V", "Zn", "Zn", "Zn", "V", "V", "Zn", "Zn", "Zn", "Zn", "Zn", "Zn", "V", "V", "Zn", "Zn", "Zn", "Zn", "Zn", "Zn"], "cartesian_positions_angstrom": [[-3.043, 3.477, -17.084], [-7.69, 0.828, -17.007], [-7.594, 3.418, -17.398], [-0.527, 2.042, -16.942], [-5.316, 2.044, -16.966], [-5.349, 4.662, -16.784], [-0.574, 4.661, -16.765], [-2.917, 0.944, -16.665], [-7.946, 2.876, -15.159], [-1.624, 3.144, -14.997], [-4.561, 3.204, -14.942], [-7.888, 5.369, -14.399], [-4.765, 0.669, -14.23], [-1.553, 0.6, -14.18], [-6.332, 2.646, -13.228], [-3.156, 0.487, -13.216], [-6.155, 0.572, -13.13], [0.027, 2.607, -13.179], [-0.131, 0.558, -13.096], [-3.086, 2.581, -13.098], [-6.294, 3.204, -11.389], [-6.278, 5.091, -11.322], [-0.002, 3.198, -11.362], [-3.146, 5.082, -11.322], [-0.012, 5.084, -11.301], [-3.142, 3.221, -11.308], [-7.86, 0.568, -10.457], [-7.858, 2.53, -10.448], [-4.715, 0.576, -10.442], [-4.717, 2.537, -10.444], [-1.581, 0.575, -10.431], [-1.579, 2.534, -10.423], [-7.862, 3.203, -8.647], [-7.861, 5.096, -8.614], [-4.726, 3.204, -8.639], [-4.717, 5.098, -8.61], [-1.576, 5.097, -8.602], [-1.568, 3.204, -8.625], [-6.293, 0.578, -7.722], [-9.432, 0.577, -7.723], [-3.148, 0.579, -7.717], [-6.292, 2.543, -7.714], [-3.149, 2.544, -7.712], [-9.432, 2.542, -7.711], [-6.29, 0.007, -5.894], [-6.292, 3.211, -5.91], [-3.146, 0.008, -5.892], [-3.146, 3.212, -5.908], [-9.435, 0.007, -5.894], [-9.434, 3.211, -5.909], [-7.864, 2.55, -4.994], [-7.864, 0.584, -4.994], [-4.718, 2.55, -4.994], [-4.718, 0.584, -4.994], [-1.573, 2.55, -4.994], [-1.573, 0.584, -4.994], [-4.718, 0.012, -3.178], [-4.718, 3.217, -3.178], [-1.573, 0.012, -3.178], [-1.573, 3.217, -3.178], [-7.864, 0.012, -3.178], [-7.864, 3.217, -3.178], [-6.291, 2.55, -2.27], [-6.291, 0.584, -2.27], [-3.145, 2.55, -2.27], [-3.145, 0.584, -2.27], [-9.436, 2.55, -2.27], [-9.436, 0.584, -2.27], [-3.145, 0.012, -0.454], [-3.145, 3.217, -0.454], [-9.436, 0.012, -0.454], [-9.436, 3.217, -0.454], [-6.291, 0.012, -0.454], [-6.291, 3.217, -0.454], [-4.718, 2.55, 0.454], [-4.718, 0.584, 0.454], [-1.573, 2.55, 0.454], [-1.573, 0.584, 0.454], [-7.864, 2.55, 0.454], [-7.864, 0.584, 0.454], [-1.573, 0.012, 2.27], [-1.573, 3.217, 2.27], [-7.864, 0.012, 2.27], [-7.864, 3.217, 2.27], [-4.718, 0.012, 2.27], [-4.718, 3.217, 2.27], [-3.145, 2.55, 3.178], [-3.145, 0.584, 3.178], [-9.436, 2.55, 3.178], [-9.436, 0.584, 3.178], [-6.291, 2.55, 3.178], [-6.291, 0.584, 3.178], [-9.436, 0.012, 4.994], [-9.436, 3.217, 4.994], [-6.291, 0.012, 4.994], [-6.291, 3.217, 4.994], [-3.145, 0.012, 4.994], [-3.145, 3.217, 4.994], [-1.576, 2.55, 5.893], [-1.573, 0.586, 5.909], [-7.864, 2.55, 5.876], [-7.866, 0.588, 5.908], [-4.713, 2.552, 5.897], [-4.718, 0.587, 5.911], [-7.869, 5.11, 7.706], [-1.584, 5.108, 7.71], [-4.704, 5.11, 7.713], [-7.867, 3.219, 7.705], [-1.577, 3.214, 7.731], [-4.704, 3.213, 7.742], [-6.293, 2.542, 8.566], [-6.292, 0.587, 8.614], [-0.002, 2.54, 8.576], [-0.011, 0.584, 8.63], [-3.141, 0.578, 8.637], [-3.132, 2.54, 8.666], [-6.266, 5.156, 10.425], [-3.142, 5.113, 10.454], [-0.057, 0.053, 10.445], [-6.355, 3.238, 10.437], [-9.378, 3.236, 10.435], [-3.115, 3.216, 10.506], [-7.873, 0.753, 11.219], [-7.882, 2.582, 11.234], [-4.726, 0.633, 11.273], [-1.59, 0.578, 11.378], [-4.727, 2.57, 11.402], [-1.57, 2.538, 11.553], [-4.373, 0.648, 13.278], [-1.894, 4.763, 13.244], [-7.857, 0.738, 13.306], [-6.926, 3.177, 13.562], [-0.042, 2.837, 13.563], [-4.299, 3.311, 13.684], [-1.037, 0.927, 15.409], [-5.796, 0.879, 15.459], [-3.394, 4.75, 15.594], [-8.134, 4.634, 15.522], [-8.114, 2.083, 15.67], [-1.088, 3.483, 15.663], [-3.365, 2.16, 15.599], [-5.772, 3.451, 15.752], [-1.918, 2.148, 17.756], [-6.597, 4.753, 17.83], [-1.904, 4.709, 17.875], [-6.62, 2.18, 17.859], [-4.259, 0.903, 17.809], [-8.953, 3.421, 17.82], [-4.231, 3.463, 17.851], [-9.008, 0.844, 17.769], [-0.366, 4.669, 20.105], [-5.097, 2.166, 20.01], [-0.498, 2.102, 19.866], [-5.045, 4.687, 20.189], [-2.718, 3.432, 20.067], [-7.466, 0.901, 19.995], [-2.79, 0.928, 20.07], [-7.392, 3.553, 20.003]]}, "structure_relaxed_in_r2scan": {"lattice_angstrom": [[0.0, 5.098, 0.0], [-9.436, 0.0, 0.0], [-1.046, -1.037, 39.143]], "species": ["V", "V", "Zn", "Zn", "Zn", "Zn", "Zn", "Zn", "Zn", "Zn", "Zn", "Zn", "V", "V", "Ga", "N", "N", "Ga", "N", "Zn", "N", "Al", "N", "Al", "Al", "N", "N", "Ga", "N", "Ga", "N", "Ga", "N", "Al", "N", "Al", "Al", "N", "N", "N", "N", "Ga", "Ga", "Ga", "Al", "N", "Al", "N", "Al", "N", "Ga", "N", "Ga", "N", "Ga", "N", "Al", "N", "Al", "N", "Al", "N", "Ga", "N", "Ga", "N", "Ga", "N", "Al", "N", "Al", "N", "Al", "N", "Ga", "N", "Ga", "N", "Ga", "N", "Al", "N", "Al", "N", "Al", "N", "Ga", "N", "Ga", "N", "Ga", "N", "Al", "N", "Al", "N", "Al", "N", "Ga", "N", "Ga", "N", "Ga", "N", "Al", "Al", "Al", "N", "N", "N", "Ga", "N", "Ga", "N", "N", "Ga", "Al", "Al", "Al", "N", "N", "N", "N", "V", "N", "N", "Ga", "Ga", "Zn", "Zn", "Zn", "Zn", "Zn", "Zn", "Zn", "Zn", "V", "Zn", "V", "Zn", "Zn", "Zn", "V", "V", "Zn", "Zn", "Zn", "Zn", "Zn", "Zn", "V", "V", "Zn", "Zn", "Zn", "Zn", "Zn", "Zn"], "cartesian_positions_angstrom": [[-2.965, 3.372, -16.946], [-7.589, 0.779, -16.917], [-7.491, 3.357, -17.364], [-0.436, 1.999, -16.875], [-5.205, 1.998, -16.941], [-5.236, 4.635, -16.853], [-0.433, 4.592, -16.735], [-2.773, 0.815, -16.759], [-7.982, 2.914, -15.118], [-1.509, 3.158, -14.948], [-4.626, 3.259, -14.919], [-7.98, 5.387, -14.379], [-4.81, 0.691, -14.234], [-1.593, 0.572, -14.162], [-6.338, 2.692, -13.241], [-3.176, 0.524, -13.211], [-6.175, 0.644, -13.103], [-0.002, 2.616, -13.151], [-0.144, 0.603, -13.06], [-3.082, 2.629, -13.167], [-6.307, 3.231, -11.376], [-6.288, 5.117, -11.329], [-0.008, 3.217, -11.327], [-3.16, 5.096, -11.348], [-0.028, 5.102, -11.298], [-3.149, 3.232, -11.324], [-7.869, 0.589, -10.436], [-7.863, 2.547, -10.448], [-4.722, 0.595, -10.433], [-4.722, 2.554, -10.47], [-1.6, 0.59, -10.418], [-1.596, 2.546, -10.436], [-7.866, 3.213, -8.629], [-7.866, 5.108, -8.619], [-4.728, 3.213, -8.637], [-4.721, 5.109, -8.624], [-1.587, 5.107, -8.612], [-1.576, 3.213, -8.616], [-6.295, 0.586, -7.716], [-9.441, 0.585, -7.715], [-3.155, 0.587, -7.708], [-6.292, 2.549, -7.721], [-3.156, 2.55, -7.721], [-9.439, 2.548, -7.718], [-6.291, 0.01, -5.902], [-6.291, 3.212, -5.902], [-3.147, 0.009, -5.898], [-3.147, 3.212, -5.902], [-9.437, 0.009, -5.901], [-9.435, 3.212, -5.901], [-7.864, 2.55, -4.994], [-7.864, 0.584, -4.994], [-4.718, 2.55, -4.994], [-4.718, 0.584, -4.994], [-1.573, 2.55, -4.994], [-1.573, 0.584, -4.994], [-4.718, 0.012, -3.178], [-4.718, 3.217, -3.178], [-1.573, 0.012, -3.178], [-1.573, 3.217, -3.178], [-7.864, 0.012, -3.178], [-7.864, 3.217, -3.178], [-6.291, 2.55, -2.27], [-6.291, 0.584, -2.27], [-3.145, 2.55, -2.27], [-3.145, 0.584, -2.27], [-9.436, 2.55, -2.27], [-9.436, 0.584, -2.27], [-3.145, 0.012, -0.454], [-3.145, 3.217, -0.454], [-9.436, 0.012, -0.454], [-9.436, 3.217, -0.454], [-6.291, 0.012, -0.454], [-6.291, 3.217, -0.454], [-4.718, 2.55, 0.454], [-4.718, 0.584, 0.454], [-1.573, 2.55, 0.454], [-1.573, 0.584, 0.454], [-7.864, 2.55, 0.454], [-7.864, 0.584, 0.454], [-1.573, 0.012, 2.27], [-1.573, 3.217, 2.27], [-7.864, 0.012, 2.27], [-7.864, 3.217, 2.27], [-4.718, 0.012, 2.27], [-4.718, 3.217, 2.27], [-3.145, 2.55, 3.178], [-3.145, 0.584, 3.178], [-9.436, 2.55, 3.178], [-9.436, 0.584, 3.178], [-6.291, 2.55, 3.178], [-6.291, 0.584, 3.178], [-9.436, 0.012, 4.994], [-9.436, 3.217, 4.994], [-6.291, 0.012, 4.994], [-6.291, 3.217, 4.994], [-3.145, 0.012, 4.994], [-3.145, 3.217, 4.994], [-1.574, 2.549, 5.904], [-1.57, 0.587, 5.897], [-7.864, 2.548, 5.886], [-7.864, 0.589, 5.896], [-4.712, 2.549, 5.908], [-4.716, 0.586, 5.899], [-7.859, 5.11, 7.713], [-1.568, 5.108, 7.717], [-4.696, 5.108, 7.72], [-7.854, 3.218, 7.694], [-1.562, 3.214, 7.72], [-4.692, 3.21, 7.733], [-6.282, 2.537, 8.58], [-6.281, 0.586, 8.598], [0.014, 2.546, 8.594], [0.004, 0.593, 8.622], [-3.126, 0.58, 8.614], [-3.118, 2.537, 8.675], [-6.245, 5.164, 10.438], [-3.118, 5.11, 10.453], [-0.026, 0.073, 10.466], [-6.308, 3.25, 10.41], [-9.36, 3.262, 10.416], [-3.084, 3.212, 10.484], [-7.838, 0.793, 11.214], [-7.841, 2.624, 11.21], [-4.694, 0.627, 11.243], [-1.573, 0.577, 11.365], [-4.688, 2.572, 11.439], [-1.557, 2.54, 11.559], [-4.405, 0.602, 13.277], [-1.939, 4.764, 13.276], [-7.776, 0.814, 13.327], [-7.181, 3.328, 13.567], [-0.212, 2.7, 13.616], [-4.424, 3.267, 13.704], [-1.126, 0.949, 15.456], [-5.864, 0.898, 15.437], [-3.479, 4.75, 15.606], [-8.23, 4.692, 15.517], [-8.199, 2.133, 15.671], [-1.158, 3.522, 15.697], [-3.439, 2.164, 15.629], [-5.859, 3.466, 15.719], [-1.961, 2.181, 17.775], [-6.648, 4.755, 17.8], [-1.969, 4.735, 17.882], [-6.664, 2.187, 17.843], [-4.314, 0.915, 17.821], [-9.008, 3.445, 17.818], [-4.297, 3.474, 17.844], [-9.047, 0.87, 17.767], [-0.37, 4.703, 20.147], [-5.12, 2.188, 20.036], [-0.55, 2.14, 19.87], [-5.11, 4.718, 20.12], [-2.789, 3.456, 20.085], [-7.489, 0.896, 19.978], [-2.823, 0.942, 20.075], [-7.448, 3.542, 19.977]]}}], "notes_on_the_results": {"notes": ["the search could add or remove atoms at the chemical potentials given, as if from a reservoir, and the interface energy includes what that gained; had the two crystals been their only source, with pure elements left over or the alloy's proportions shifted, the same cells would give 1.80 J/m², or less if those elements reacted in turn"]}, "run_times": ["structure search with the learned potential PET-MAD (158 atoms): 471 s on 16 vCPUs (Intel Xeon).", "r²SCAN relaxation in our DFT code (158 atoms): 339 s on 16 vCPUs (Intel Xeon).", "r²SCAN single point in our DFT code (158 atoms): 2,202 s on 16 vCPUs (Intel Xeon)."]}